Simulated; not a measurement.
{"formula": "La4RhSb", "space_group": "C2/c", "property": "orbital make-up of the electronic states", "method": {"name": "r²SCAN, with Löwdin's projections of the states", "program": "our DFT code", "known_error": "In our tests on 61 crystals, our DFT code and VASP agreed within 0.05 eV on a centre and 1 point on a share nine times in ten, but another choice of orbitals often changes a share by 10 to 60% of itself, and typically moves a centre by 0.1 eV, or by 0.3 for an early metal's d and 0.7 for a metal's p."}, "notes": ["Our DFT code projects the states on free atoms' orbitals, made orthogonal by Löwdin's method, and our own script averages over energy, so counts and shares are approximate.", "A shell's centre is the mean energy of the middle 80% of its filled states, over all its element's atoms, and its marks are the means around their 10% and 90% points. Its count includes its share of the bonds, so a formally empty shell has one too.", "Energies are from the Fermi level, and states are counted down to −12 eV, or −17 for La 5d, Sb 5s and Sb 5p. A shell may have gaps between its marks, so its centre is a mean and needn't be a level. Weight in a distant band can pull a mark far out, and the centre too.", "Densities of states are of both spins, and are converged to about 5%, except beside narrow peaks and in dips. Those at the Fermi level are averaged over about 0.1 eV, so beside a steep edge they take in its tail.", "The rest of the states lies in shells that aren't named, such as most elements' outer s, or in no orbital, as between the atoms. Most metals' empty p shells aren't projected on, so their neighbours' counts and shares take in part of that weight.", "The d shell of La is wide enough to take in part of the neighbours' states, so its weight in the filled states and at the Fermi level can be too high.", "The f shell of La is empty in the free atom, so its count is mixed in from other states, and its weight in the filled states and at the Fermi level depends much on the projection.", "These states are calculated without spin–orbit coupling, which would split Sb 5p."], "values": {"filled_shells": {"La 5d": {"electrons_per_atom": 2.2, "centre_eV": -1.66, "lower_mark_eV": -3.9, "upper_mark_eV": -0.3}, "La 4f": {"electrons_per_atom": 0.2, "centre_eV": -1.61, "lower_mark_eV": -3.2, "upper_mark_eV": -0.2}, "Rh 4d": {"electrons_per_atom": 8.2, "centre_eV": -2.74, "lower_mark_eV": -3.4, "upper_mark_eV": -1.8}, "Sb 5s": {"electrons_per_atom": 1.5, "centre_eV": -9.47, "lower_mark_eV": -9.6, "upper_mark_eV": -8.9}, "Sb 5p": {"electrons_per_atom": 3.6, "centre_eV": -2.8, "lower_mark_eV": -3.6, "upper_mark_eV": -1.6}}, "states_at_the_fermi_level_per_eV_per_atom": 0.72, "mean_states_per_eV_per_atom_in_ranges_from_the_fermi_level": {"−1.5 to 0 eV": 0.74, "−0.3 to 0 eV": 0.73, "0 to 0.3 eV": 0.89, "0 to 1.5 eV": 1.36}, "shares_at_the_fermi_level_percent": {"La 5d": 68, "La 4f": 8, "Rh 4d": 5, "Sb 5p": 4, "the rest": 14}, "states_at_the_fermi_level_per_eV_per_atom_of_its_element": {"La 5d": 0.74, "La 4f": 0.088, "Rh 4d": 0.21, "Sb 5s": 0.02, "Sb 5p": 0.16}}, "structure": {"cell": {"a": 8.891, "b": 14.884, "c": 6.209, "beta": 115.34}, "sites": [["La", "8f", 0.1129, 0.1959, 0.0709], ["La", "8f", 0.2314, 0.4305, 0.3488], ["Rh", "4e", 0, 0.0043, 0.25], ["Sb", "4e", 0, 0.615, 0.25]], "relaxed_in": "r²SCAN", "starting_structure": "a calculated one from the Alexandria database"}, "ground_state": {"method": "r²SCAN", "program": "our DFT code", "energy_above_hull_meV_per_atom": 102, "magnetic_order": "none"}, "notes_on_the_results": {"notes": ["Within 1.5 eV of the Fermi level the density of states, per eV and atom and averaged over about 0.1 eV, is highest (2.04) at the upper end of that range. Within 1.5 eV of the Fermi level it is lowest (0.11) at −1.45 eV."]}, "run_times": {"this_property": ["Our DFT code, r²SCAN single point with density of states (12 atoms, 7×7×7 k-mesh, 12×12×12 k-mesh for the density of states): 3.1 min on 16 vCPUs (Intel Xeon)."]}}